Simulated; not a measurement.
{"formula": "TiPd4Zn3", "space_group": "Pmma", "property": "Bader charges", "method": {"name": "r²SCAN, with Bader's analysis of the density", "program": "our DFT code", "known_error": "In our tests on over 100 crystals, our DFT code's and VASP's mean charges of an element differed by 0.01 e in the median, and by about 0.3 e at most, in perchlorates, where our DFT code's match a calculation with all the electrons."}, "notes": ["Sites are numbered by element in the order of the structure's list, and are given only where an element's atoms differ by 0.05 e or more.", "A Bader charge is not an oxidation state: in a salt it's usually smaller, and in an alloy it also counts how the atoms share the space.", "Our own script averages the atoms' charges, and gives any maximum of the density on a bond between two like atoms of a non-metal or metalloid to those atoms.", "Electrons between the atoms, as in an electride, count as an atom's unless the density has a maximum there."], "caution": "The crystal's structure or ground state is in some doubt; see the notes after the results.", "structure": {"cell": {"a": 8.903, "b": 5.7, "c": 4.514}, "sites": [["Ti", "2a", 0, 0, 0], ["Pd", "4h", 0, 0.2528, 0.5], ["Pd", "4k", 0.25, 0.2536, 0.0802], ["Zn", "2b", 0, 0.5, 0], ["Zn", "2e", 0.25, 0, 0.5757], ["Zn", "2f", 0.25, 0.5, 0.5787]], "relaxed_in": "r²SCAN", "starting_structure": "a guess, made by putting other elements into a known structure and scaling its cell"}, "values": {"mean_charges_e": {"Ti": 1.53, "Pd": -0.67, "Zn": 0.39}, "charges_of_unlike_sites_e": {"Zn1": 0.3, "Zn2": 0.38, "Zn3": 0.48}, "mean_basin_volumes_Å3": {"Ti": 9.6, "Pd": 17.5, "Zn": 11.7}}, "ground_state": {"method": "r²SCAN", "program": "our DFT code", "energy_above_hull_meV_per_atom": 20, "magnetic_order": "none"}, "notes_on_the_results": {"notes": ["The remaining notes are on the crystal's structure and ground state.", "Another structure of this formula, one from Alexandria in space group I4/mmm, lies 13 meV per atom below the crystal."]}, "run_times": {"this_property": ["Our DFT code, r²SCAN single point with Bader charges (16 atoms, 378 k-points): 28 s on 16 vCPUs (Intel Xeon)."]}}